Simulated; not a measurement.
{"formula": "FeTiSbO6", "space_group": "P-31c", "property": "magnetic ground state among collinear orders", "method": {"name": "r²SCAN+U (U = 2.5 eV on Fe and 1.4 eV on Ti)", "program": "dft", "known_error": "On oxides and halides with a U in our tests, it told rightly whether a magnet has a net moment or is an antiferromagnet in 158 of 184, missed measured ordered moments by 0.3 μB on average, and gave an order to 10 of 11 that really have none. Its competing phases and elements may have used any of our builds. Put on one zero, their energies agreed within 0.13 meV per atom in nine of ten, but about one magnetic run in fifty ended in another state."}, "notes": ["The moments are spins alone, and a site's is that within a sphere whose radius is about 0.4 of its atom's shortest bond.", "The values with spin–orbit coupling rest on a further run, with no atom moved and the spins started along c. All the others leave it out.", "In our tests on oxides, the gap in r²SCAN with a U missed measured ones by 0.5 eV on average, and was about as often too wide as too narrow."], "caution": "Some of these results are doubtful; see the notes after them.", "structure": {"cell": {"a": 5.069, "c": 8.771}, "sites": [["Fe", "2b", 0, 0, 0], ["Ti", "2c", "1/3", "2/3", 0.25], ["Sb", "2d", "2/3", "1/3", 0.25], ["O", "12i", 0.003, 0.3426, 0.1297]], "relaxed_in": "r²SCAN+U (U = 2.5 eV on Fe and 1.4 eV on Ti)", "starting_structure": "a calculated one from the Alexandria database"}, "values": {"magnetic_order": "antiferromagnetic", "kind_of_order_is_decided_in_this_method": true, "net_moment_μB_per_formula_unit": 0.0, "site_moments_μB": {"Fe": [4.1, -4.1], "O": [0.07, -0.07]}, "with_spin_orbit": {"sizes_of_spin_moments_μB": {"Fe": 4.1}}, "without_it_on_the_same_k_points": {"sizes_of_spin_moments_μB": {"Fe": 4.1}}, "list_of_orders": [{"order": "the ground state's order (spins opposed in all of the Fe–Fe pairs at 4.39 Å and none at 5.07 Å)", "energy_meV_per_magnetic_atom": -14.8}, {"order": "spins opposed in none of the Fe–Fe pairs at 4.39 Å and 2/3 at 5.07 Å", "energy_meV_per_magnetic_atom": -10.3}, {"order": "spins opposed in half of the Fe–Fe pairs at 4.39 Å and 2/3 at 5.07 Å", "energy_meV_per_magnetic_atom": -8.4}, {"order": "spins opposed in half of the Fe–Fe pairs at 4.39 Å and none at 5.07 Å", "energy_meV_per_magnetic_atom": -7.5}, {"order": "parallel spins", "energy_meV_per_magnetic_atom": 0}]}, "ground_state": {"method": "r²SCAN+U", "program": "dft", "energy_above_hull_meV_per_atom": 109}, "notes_on_the_results": {"notes": ["By their coarse meshes of k-points, the list's energies can be several meV off.", "Another structure of this formula, one from the Materials Project in space group P4_2nm, lies 102 meV per atom below the crystal.", "Spins are opposed in all of the Fe–Fe pairs at 4.39 Å and in none at 5.07 Å. The spins form alternating (001) layers, 4.4 Å apart.", "This is the lowest state found from eight collinear starts. The list's distances and energies, per Fe, are from rougher runs with fewer k-points, on the structure relaxed from parallel spins. With the full k-points, and relaxed only where that promised a gain, this state lies 14.7 meV per Fe below parallel spins. Relaxing this order promised next to no gain, so its structure is the one to which the parallel start relaxed. The list leaves out further states, from −6.4 up."]}}